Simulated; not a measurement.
{"material": "amorphous Ga₁₄Si₆Te₈₀", "family": "selector and phase-change alloys", "design": {"base": "Te", "second": "Si", "second_percent": 6, "third": "Ga", "third_percent": 14, "fourth": null, "fourth_percent": 0}, "nominal_atomic_percent": {"Ga": 14.0, "Si": 6.0, "Te": 80.0}, "method": "One cell of this glass, which learned potentials quenched from the melt and DFT then relaxed. One cell's values scatter about the glass's. The melts were cooled under a load, which was chosen to bring six trial glasses near their measured densities. So fast a quench leaves more disorder than a real glass has, and the composition may really crystallise or unmix. VASP then calculated the cells in r²SCAN+rVV10 at one k-point, without spin. A cell counts as relaxed if no force is over 0.15 eV/Å. A learned potential proposes how the ions follow a strain or a field, and directions in which it slides are pinned. That can leave one cell's modulus a fifth too high. The moduli are Voigt's averages, an upper bound. Neighbours are counted within 0.4 Å of the sum of their covalent radii but not across four-membered rings, and their means are over the atoms. The mean bond length averages each kind of bond's median. The formation energy is from the elements' crystals and molecules, whose runs had their own cutoff and k-meshes, with no correction. The electrons' responses are plain r²SCAN's. The spectrum is of independent electrons on a finer mesh, with the empty bands raised by HSE06's shift. Tauc's line is fitted where α is 100,000 to 400,000 per cm. The index is at 1550 nm, from that spectrum alone. The index leaves out the defects' absorption, below the Tauc gap or under 0.25 eV in r²SCAN. A nearly gapless cell's index can be a fifth from the others'.", "check_against_measurements": {"summary": "Against measurements on chalcogenide films and glasses, this method's mean error, and its root-mean-square error in a change, were: density 3% low and 4% (32 cases, and 1 with no value); Young's modulus 14% low and 20% (32 cases); index 7% high and 11% (18 cases); dielectric constant κ 4% high and 24% (8 cases, and 2 with no value); Tauc gap 22% low and 29% (27 cases). Over amorphous materials of all sorts, they were 1% high and 2% for 50 bond lengths, and 1% high and 13% for 53 coordination numbers. Between like materials the Tauc gap did no better than predicting no change. There were too few cases to judge dielectric constant κ. No formation energy or thermal conductivity was compared.", "properties": {"density": {"bar": "met", "least_change_taken_as_resolved": "10%"}, "Young's modulus": {"bar": "missed, with an error in a change of 20%, against a bar of 13% and 44% for predicting no change", "least_change_taken_as_resolved": "22%"}, "refractive index": {"bar": "missed, with an error in a change of 11%, against a bar of 3.5% and 22% for predicting no change", "least_change_taken_as_resolved": "13%"}, "mean bond length": {"bar": "missed, with an error in a change of 2.7% among films, against a bar of 2% and 22% for predicting no change", "least_change_taken_as_resolved": "4%"}, "mean coordination number": {"bar": "missed, with an error in a change of 13% (15% among films), against a bar of 10% and 69% for predicting no change", "least_change_taken_as_resolved": "17%"}}, "failed": {"Tauc gap, between like materials": "an error in a change of 29%, against a bar of 9% and 24% for predicting no change"}}, "atoms_in_the_cell": {"Ga": 14, "Si": 6, "Te": 80}, "density_g_per_cm3": 5.282, "youngs_modulus_gpa": 17.437, "mean_coordination": 2.66, "mean_bond_length_angstrom": 2.705, "formation_energy_ev_per_atom": -0.043, "bulk_modulus_gpa": 15.117, "shear_modulus_gpa": 6.667, "failures": [], "structure_from_the_learned_potential": {"cubic_cell_side_angstrom": 15.212, "positions_angstrom": {"Ga": [[3.067, 14.411, 8.297], [0.403, 7.824, 2.656], [3.063, 3.549, 11.452], [4.224, 10.17, 8.141], [14.025, 12.857, 14.654], [13.12, 0.798, 2.063], [4.873, 0.925, 11.125], [12.201, 9.581, 4.368], [9.77, 5.614, 8.362], [14.204, 12.066, 11.188], [8.698, 8.336, 11.182], [9.762, 4.023, 11.432], [3.745, 6.045, 2.842], [0.181, 11.162, 4.897]], "Si": [[8.166, 1.022, 13.204], [12.058, 6.432, 2.609], [0.192, 4.952, 11.367], [10.321, 14.029, 0.245], [4.882, 9.0, 11.116], [10.703, 2.434, 7.977]], "Te": [[6.273, 9.729, 2.393], [14.812, 14.039, 1.66], [8.429, 11.019, 3.664], [8.971, 7.23, 15.186], [7.045, 3.475, 3.4], [2.553, 12.137, 4.727], [7.223, 15.06, 11.196], [4.884, 3.15, 9.67], [0.623, 8.956, 10.834], [4.126, 2.105, 13.422], [10.983, 4.218, 2.101], [10.346, 7.989, 3.55], [2.692, 14.675, 10.825], [5.915, 6.91, 6.687], [8.965, 10.186, 9.169], [3.844, 9.529, 13.368], [3.222, 8.088, 9.406], [11.881, 4.503, 7.228], [12.991, 11.901, 8.853], [1.892, 0.627, 1.453], [13.669, 13.275, 5.045], [5.503, 11.714, 13.737], [10.583, 0.327, 2.244], [13.43, 5.389, 12.829], [6.979, 0.602, 0.18], [10.549, 6.51, 10.748], [4.447, 0.391, 4.125], [2.167, 6.374, 6.202], [13.663, 2.605, 0.169], [6.465, 6.238, 2.932], [12.153, 3.029, 11.998], [0.34, 10.745, 14.533], [11.279, 11.792, 5.387], [3.315, 5.032, 0.495], [7.101, 12.715, 5.39], [5.601, 14.784, 7.737], [1.599, 0.677, 6.72], [12.694, 7.581, 0.465], [1.26, 1.747, 14.105], [2.493, 11.458, 1.328], [10.499, 15.176, 13.185], [5.813, 11.101, 10.024], [5.396, 9.498, 5.93], [3.744, 13.471, 0.002], [8.029, 3.547, 13.279], [0.145, 6.737, 0.295], [2.767, 8.332, 3.545], [9.535, 12.08, 11.262], [7.773, 9.758, 15.191], [10.061, 0.942, 6.08], [0.138, 9.524, 6.944], [0.657, 2.493, 10.988], [14.354, 14.715, 7.403], [6.328, 6.166, 0.141], [9.889, 9.873, 12.922], [14.137, 6.108, 4.165], [14.012, 2.002, 4.223], [2.88, 4.196, 4.457], [13.159, 7.984, 6.269], [8.667, 7.498, 6.968], [1.621, 11.59, 10.87], [7.915, 13.238, 0.408], [11.692, 11.948, 0.32], [14.229, 10.123, 2.775], [6.491, 7.061, 11.324], [11.78, 9.445, 9.129], [8.568, 3.307, 9.096], [15.203, 3.62, 2.297], [14.704, 6.007, 9.198], [11.839, 0.891, 9.645], [1.175, 4.315, 7.845], [13.6, 9.827, 12.479], [9.538, 4.005, 4.484], [10.543, 14.134, 8.036], [2.321, 5.89, 12.288], [13.931, 14.258, 12.491], [4.666, 1.926, 6.566], [4.109, 2.688, 1.984], [2.269, 11.915, 7.654], [7.107, 15.081, 3.872]]}}, "structure_relaxed_by_dft": {"cubic_cell_side_angstrom": 15.283, "positions_angstrom": {"Ga": [[3.258, 14.368, 8.404], [0.402, 7.809, 2.691], [3.086, 3.543, 11.589], [4.317, 10.221, 7.904], [13.892, 12.852, 14.641], [13.152, 0.713, 2.048], [4.956, 0.928, 11.248], [12.353, 9.594, 4.435], [9.948, 5.541, 8.431], [14.219, 12.103, 11.12], [8.668, 8.418, 11.226], [9.789, 4.067, 11.475], [3.699, 5.981, 2.944], [0.247, 11.332, 4.604]], "Si": [[8.289, 1.187, 13.471], [12.1, 6.373, 2.776], [0.217, 4.957, 11.486], [10.252, 14.064, 0.369], [4.871, 9.296, 10.966], [10.759, 2.28, 8.088]], "Te": [[6.348, 9.945, 2.373], [14.799, 14.003, 1.55], [8.589, 11.182, 3.633], [8.832, 7.469, 15.218], [7.018, 3.561, 3.609], [2.653, 12.179, 4.041], [7.415, 0.029, 11.418], [4.88, 3.151, 9.772], [0.532, 8.95, 10.573], [4.078, 2.053, 13.55], [10.94, 4.171, 2.371], [10.448, 8.107, 3.521], [2.9, 14.561, 10.944], [6.17, 6.84, 6.864], [9.003, 10.164, 9.119], [3.519, 10.413, 12.874], [3.265, 8.205, 9.287], [11.987, 4.303, 7.267], [13.085, 11.924, 8.683], [1.854, 0.65, 1.539], [13.815, 13.466, 4.941], [5.438, 12.25, 13.501], [10.648, 0.122, 2.463], [13.463, 5.392, 12.899], [7.032, 0.753, 0.333], [10.526, 6.556, 10.829], [4.469, 0.251, 4.339], [2.021, 6.346, 6.249], [13.637, 2.594, 0.214], [6.448, 6.263, 3.074], [12.212, 3.071, 11.869], [0.035, 10.652, 14.438], [11.444, 11.897, 5.259], [3.333, 4.868, 0.633], [7.29, 12.75, 5.5], [5.8, 14.895, 7.91], [1.771, 0.69, 6.919], [12.763, 7.4, 0.569], [1.195, 1.777, 14.22], [2.542, 11.574, 1.218], [10.631, 0.157, 13.559], [5.966, 11.234, 9.756], [5.646, 9.334, 5.861], [3.649, 13.815, 0.075], [8.201, 3.718, 13.467], [0.126, 6.59, 0.379], [2.777, 8.308, 3.582], [9.508, 12.147, 11.226], [7.621, 9.989, 15.182], [10.074, 0.574, 6.369], [0.281, 9.932, 6.844], [0.675, 2.49, 11.139], [14.568, 14.644, 7.451], [6.321, 6.251, 0.26], [9.918, 9.95, 12.927], [14.245, 6.087, 4.271], [14.108, 1.872, 4.209], [2.815, 4.13, 4.573], [13.42, 8.08, 6.326], [8.884, 7.513, 7.055], [1.583, 11.541, 10.659], [7.796, 13.378, 0.399], [11.56, 11.944, 0.22], [14.263, 10.081, 2.67], [6.336, 7.382, 11.653], [11.841, 9.451, 9.187], [8.629, 3.286, 9.119], [15.162, 3.692, 2.347], [14.69, 5.961, 9.322], [11.896, 0.827, 9.846], [1.042, 4.277, 7.884], [13.582, 9.823, 12.348], [9.51, 3.966, 4.751], [10.531, 13.967, 8.474], [2.361, 5.927, 12.34], [14.002, 14.266, 12.461], [4.703, 1.888, 6.702], [4.08, 2.565, 2.157], [2.583, 12.04, 7.189], [7.135, 15.074, 3.969]]}}, "run_times": ["melt and quench on a learned NEP in LAMMPS, and an anneal on PET-MAD-S 1.6, 6 runs (100 atoms): 1,465 to 1,875 s each on 4 vCPUs (AMD EPYC).", "r²SCAN+rVV10 relaxation in VASP, 6 runs (100 atoms): 1,105 to 2,718 s each on 16 vCPUs (AMD EPYC, Intel Xeon).", "r²SCAN response to a field in VASP, with no result, 3 runs: 61 to 164 s each on 16 vCPUs (AMD EPYC, Intel Xeon).", "r²SCAN+rVV10 elastic constants in VASP, 6 runs (100 atoms): 1,196 to 1,826 s each on 16 vCPUs (AMD EPYC, Intel Xeon).", "HSE06 levels in VASP, 4 runs (100 atoms): 213 to 363 s each on 16 vCPUs (AMD EPYC, Intel Xeon).", "r²SCAN optical spectrum in VASP, 4 runs (100 atoms): 580 to 889 s each on 16 vCPUs (AMD EPYC, Intel Xeon).", "r²SCAN response to a field in VASP (100 atoms): 2,361 s on 16 vCPUs (Intel Xeon).", "r²SCAN+rVV10 force constants in VASP (100 atoms): 889 s on 16 vCPUs (AMD EPYC)."]}